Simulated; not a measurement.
{"formula": "ScPdGa3", "space_group": "Pm-3m", "property": "optical response and colour of a metal", "method": {"name": "r²SCAN", "program": "dft", "known_error": "In our tests on 21 metals, its reflectance near 633 nm missed the measured one by 4 percentage points in the median, but by 19 to 28 in copper, TiN and AuAl₂, and in an earlier test by 38 in VN."}, "notes": ["The spectrum is that of independent particles, without local fields or spin–orbit coupling. The free electrons' damping isn't calculated, but taken as 0.1 eV. The transitions between bands are smeared by 0.1 eV, and their lifetimes, which would smooth peaks and dips, are left out.", "A reflectance is a flat surface's at normal incidence, and the colour is that of its mirror reflection in daylight. They and ε are means over polarisations. The film is free-standing and has that mean ε, and the sunlight is AM1.5G. The sphere is far smaller than the wavelength, and a value for a range is a mean over photon energy.", "The lowest plasmon is taken as the first energy at which ε₁ rises through zero with an ε₂ under 2, or under 5 if that zero is sharp. The strongest peak of energy loss can lie far higher. Over 8 eV ε₁ often grazes zero, so the plasmon can be many eV wide, and another zero could have counted. Its energy hasn't been tested against measurement."], "structure": {"cell": {"a": 6.286}, "sites": [["Sc", "3c", 0, 0.5, 0.5], ["Pd", "3d", 0.5, 0, 0], ["Ga", "1b", 0.5, 0.5, 0.5], ["Ga", "8g", 0.2193, 0.2193, 0.2193]], "relaxed_in": "r²SCAN", "starting_structure": "a calculated one, made by putting other elements into a structure from the Materials Project or the Crystallography Open Database and relaxing it with the learned potential PET-OMat"}, "values": {"unscreened_plasma_energy_of_free_electrons_eV": 4.45, "lowest_plasmon_eV": 14.63, "interband_onset_eV": null, "reflectance_percent": {"450 nm": 54, "550 nm": 52, "633 nm": 54, "650 nm": 54}, "permittivity_at_633_nm": {"ε1": 0.98, "ε2": 21}, "interband_ε2": {"0.5 eV": 40, "0.75 eV": 30, "1 eV": 26, "1.25 eV": 32, "1.5 eV": 33, "2 eV": 21, "3 eV": 16, "5 eV": 8.9}, "colour_CIELAB": {"L*": 78, "a*": 1, "b*": 0, "C*": 1}, "sunlight_absorbed_by_an_opaque_piece_percent": 42, "daylight_through_a_10_nm_film_percent": 22, "absorption_of_a_small_sphere_in_water_um2_per_um3": {"400 to 700 nm": 14, "700 to 1350 nm": 4.7}, "mean_interband_ε2_from_800_to_2500_nm": 31}, "ground_state": {"method": "r²SCAN", "program": "dft", "energy_above_hull_meV_per_atom": 27, "magnetic_order": "none"}, "notes_on_the_results": {"notes": ["The mean ε₁ first rises through zero at 0.96 eV, but with an ε₂ of 27 that is too damped to count as a plasmon. The lowest zero that is sharp, or has little loss, is the plasmon at 14.63 eV.", "Up to 8 eV, the mean ε₂ of the transitions between bands has a local peak of 34 at 1.4 eV. It is already over 1 at 0.3 eV, the lowest energy that is looked at, so no onset is given. A clear window, in which it stays under 1 just above the plasmon, is looked for only where the plasmon lies under 5 eV.", "The absorption of a small sphere of it in water has no strong, clear peak between 0.5 and 5 eV, but rises to 56 μm² per μm³ by 5 eV. The sphere's plasmon needs ε₁ near −3.5 and a small ε₂."]}, "run_times": {"this_property": ["r²SCAN single point with independent-particle optics (15 atoms, 256 k-points, 208 bands, k·p interpolation between the k-points): 1.9 min on 4 vCPUs (AMD EPYC)."]}}